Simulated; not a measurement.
{"formula": "Rb2Cr2NpS6", "space_group": "C2/m", "property": "orbital make-up of the electronic states", "method": {"name": "r²SCAN, with Löwdin's projections of the states", "program": "our DFT code", "known_error": "In our tests on 61 crystals, our DFT code and VASP agreed within 0.05 eV on a centre and 1 point on a share nine times in ten, but another choice of orbitals often changes a share by 10 to 60% of itself, and typically moves a centre by 0.1 eV, or by 0.3 for an early metal's d and 0.7 for a metal's p."}, "notes": ["Our DFT code projects the states on free atoms' orbitals, made orthogonal by Löwdin's method, and our own script averages over energy, so counts and shares are approximate.", "A shell's centre is the mean energy of the middle 80% of its filled states, over all its element's atoms, and its marks are the means around their 10% and 90% points. Its count includes its share of the bonds, so a formally empty shell has one too.", "Energies are from the valence-band top, and states are counted down to −12 eV, or −17 for Rb 4p, Cr 3d, Np 6d and S 3p. A shell may have gaps between its marks, so its centre is a mean and needn't be a level. Weight in a distant band can pull a mark far out, and the centre too.", "In reality the 5f states of Np are much changed by spin–orbit coupling and by correlation, which are left out, so their figures are only a rough guide.", "The shares of the highest filled and the lowest empty state are means over any states that are degenerate with them. Those within 0.3 eV can differ, since a flatter band nearby can outweigh that state.", "The rest of the states lies in shells that aren't named, such as most elements' outer s, or in no orbital, as between the atoms. Most metals' empty p shells aren't projected on, so their neighbours' counts and shares take in part of that weight.", "The d shell of Np is wide enough to take in part of the neighbours' states, so its weight in the filled states can be too high.", "These states are calculated without spin–orbit coupling, which would split Rb 4p.", "The remaining notes are on the crystal's structure and ground state.", "A partly filled 5f shell has several states in r²SCAN, and a calculation can end in one that is up to 0.1 eV per atom above the lowest, with another gap and another ranking of the magnetic orders.", "The ground state's moments on neptunium are the spins alone, without the orbital moments that spin–orbit coupling brings. The real moments on neptunium, and their order, may be quite different, or they may vanish.", "r²SCAN puts the filled 5f levels of neptunium too high and the empty ones too low, so the real gap may be much wider than r²SCAN's.", "r²SCAN can choose the wrong magnetic order, or give one to a crystal that really has none."], "structure": {"cell": {"a": 6.343, "b": 11.131, "c": 8.068, "beta": 104.5}, "sites": [["Rb", "4g", 0, 0.1624, 0], ["Cr", "4h", 0, 0.3334, 0.5], ["Np", "2c", 0, 0, 0.5], ["S", "4i", 0.307, 0, 0.3231], ["S", "8j", 0.235, 0.1806, 0.6743]], "relaxed_in": "r²SCAN", "starting_structure": "a calculated one from the Alexandria database"}, "values": {"filled_shells": {"Rb 4p": {"electrons_per_atom": 6.0, "centre_eV": -11.23, "lower_mark_eV": -11.9, "upper_mark_eV": -11.0}, "Cr 3d": {"electrons_per_atom": 4.6, "centre_eV": -2.06, "lower_mark_eV": -4.5, "upper_mark_eV": -0.7}, "Np 6d": {"electrons_per_atom": 2.3, "centre_eV": null, "lower_mark_eV": null, "upper_mark_eV": -1.6}, "Np 5f": {"electrons_per_atom": 4.0, "centre_eV": -0.52, "lower_mark_eV": -2.0, "upper_mark_eV": -0.1}, "S 3p": {"electrons_per_atom": 4.7, "centre_eV": -2.46, "lower_mark_eV": -4.0, "upper_mark_eV": -1.0}}, "shares_within_0.3_eV_of_the_valence_band_top_percent": {"Np 5f": 80, "S 3p": 13, "Cr 3d": 5, "the rest": 2}, "shares_within_0.3_eV_of_the_conduction_band_bottom_percent": {"Np 5f": 45, "Cr 3d": 29, "S 3p": 17, "Np 6d": 2, "the rest": 7}, "shares_of_the_highest_filled_state_percent": {"Np 5f": 75, "S 3p": 22, "Cr 3d": 2, "the rest": 1}, "shares_of_the_lowest_empty_state_percent": {"Np 5f": 42, "Cr 3d": 35, "S 3p": 13, "Np 6d": 3, "the rest": 8}}, "ground_state": {"method": "r²SCAN", "program": "our DFT code", "energy_above_hull_meV_per_atom": 0, "magnetic_order": "antiferromagnetic"}, "notes_on_the_results": {"notes": ["Part of Np 6d lies far down, among the s bands, which pull its lower mark down to −12.5 eV, and can pull its centre too, which comes out at −4.81 eV, so neither is given as a value.", "The highest energy at which Rb 4p holds most of the states is −10.80 eV, and the next band begins 5.90 eV above that."]}, "run_times": {"this_property": ["Our DFT code, r²SCAN single point with density of states, 2 runs (22 atoms, 400-point k-mesh for the density of states, spin-polarised): 3.5 min (75 k-points) and 5.8 min (108 k-points) on 16 vCPUs (Intel Xeon)."]}}